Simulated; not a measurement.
{"formula": "CsHgBr3", "space_group": "P3_121", "property": "Pockels effect", "method": {"name": "r²SCAN perturbation theory for χ⁽²⁾, the Raman tensors and the Born charges, and r²SCAN+rVV10 finite displacements for the vibrations at Γ, in a clamped cell at 0 K and at low optical frequency", "program": "The DFT code, with our own scripts for combining those by Veithen, Gonze and Ghosez's formula", "known_error": "In our tests on ten bulk crystals with gaps over 1.5 eV in r²SCAN, a main entry was typically 16% from the measured one and 0.6 to 1.3 times it, but three or four times off against films of AlN and GaN, and other entries were rougher."}, "notes": ["r is in Voigt's notation, with x along a and z along c. Symmetry gives the entries that aren't listed, and all change sign in the inverted crystal.", "Each largest value is over all polarisations of the light and directions of the field. The field's sense, which isn't given, is the one that makes r positive, and its parts' signs follow that.", "A field E changes the refractive index n by −n³rE/2.", "The tests that give the known error had no compound of Hg.", "The values leave out spin–orbit coupling.", "The remaining notes are on the crystal's structure and ground state.", "The gap of a halide in r²SCAN+rVV10 is typically 25 to 35% too narrow, by our tests."], "values": {"largest_r_pm_per_V": 3.43, "largest_n3r_pm_per_V": 26.9, "largest_n3r_over_the_permittivity_along_the_field_pm_per_V": 2.06, "of_the_largest_r": {"light_polarised": "at θ = 71° from z and φ = 30° from x", "field": "along b", "electrons_part_pm_per_V": 0.0, "ions_part_pm_per_V": 3.42, "clamped_permittivity_along_the_field": 13.1, "vibrations_that_give_most": [{"frequency_cm-1": 23, "part_pm_per_V": 1.82, "kinetic_energy": "78% on Br and 12% on Hg"}, {"frequency_cm-1": 125, "part_pm_per_V": 1.44, "kinetic_energy": "94% on Br"}, {"frequency_cm-1": 178, "part_pm_per_V": -0.63, "kinetic_energy": "97% on Br"}]}, "r_pm_per_V": {"r11": -3.01, "r41": -1.19}, "electrons_parts_pm_per_V": {"r11": 0.0, "r41": 0.0}, "ions_parts_pm_per_V": {"r11": -3.01, "r41": -1.19}, "refractive_indices_for_light_polarised": {"across c": 1.983, "along c": 2.03}}, "structure": {"cell": {"a": 8, "c": 9.722}, "sites": [["Cs", "3a", 0.3018, 0, "1/3"], ["Hg", "3b", 0.3299, 0, "5/6"], ["Br", "3a", 0.7902, 0, "1/3"], ["Br", "6c", 0.2429, 0.7341, 0.0092]], "relaxed_in": "r²SCAN+rVV10", "starting_structure": "a calculated one from the Materials Cloud three-dimensional crystals database, as copied in the data set Massive Atomic Diversity"}, "ground_state": {"method": "r²SCAN+rVV10", "program": "dft", "energy_above_hull_meV_per_atom": 0, "magnetic_order": "none"}, "notes_on_the_results": {"notes": ["The electrons' response keeps r²SCAN's own gap, which is about 1.6 eV on its k-mesh, though a mesh can miss the band edges. The cell is clamped, as above its acoustic resonances, so the part that a piezoelectric strain adds is left out.", "An assumed error of 0.06 eV/Å² in the force constants could change the largest r by about 0.79 pm/V.", "The product n³r is largest for about the same light and field as r.", "The ratio of n³r to the clamped permittivity along the field is largest for about the same light and field as r."]}, "run_times": {"this_property": ["r²SCAN DFPT Raman tensors and χ⁽²⁾ with their ground state (15 atoms, 3×3×3 k-mesh, 48-point k-mesh for the density and further k-points of its own for the field's response): 5.7 min on 16 vCPUs (AMD EPYC).", "r²SCAN+rVV10 finite-difference Γ-point phonons with their ground state (15 atoms, 36 k-points): 93 s on 16 vCPUs (AMD EPYC).", "r²SCAN DFPT permittivity and Born charges with their ground state (15 atoms, 36 k-points, further k-points of its own for the field's response): 31 s on 16 vCPUs (AMD EPYC).", "Together these used 2.1 vCPU-hours."]}}